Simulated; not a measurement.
{"formula": "K2GeSe3", "space_group": "P-1", "property": "lattice thermal conductivity", "of": {"temperature_K": 300}, "method": {"name": "the phonons' Boltzmann equation with three-phonon, four-phonon and isotope scattering, and wave-like tunnelling between branches, on forces from r²SCAN+rVV10", "program": "The DFT code, phono3py 4.13 and FourPhonon 1.3, with our own scripts for the force constants", "known_error": "In our test of r²SCAN near 300 K on 7 crystals with such strongly damped phonons, it was typically a factor of 1.4 from the measured value, and mostly too low."}, "notes": ["The crystal is taken as perfectly ordered, and any mixing of its elements on one kind of site, as in a solid solution, would usually lower the conductivity, and greatly if their masses differ widely.", "The conductivity is a mean over directions, for the perfect lattice as it is at 0 K, whether or not that survives to this temperature.", "The force constants were fitted to the forces in 142 randomly displaced supercells, with Born charges found by perturbation theory with r²SCAN.", "The strongest bonds set the cubic forces' share, which says little of a loosely held atom.", "The carriers' medians are weighted by the heat that each mode carries, and that of the free path needn't be the product of the other two. These medians follow whichever modes still carry the heat, so more scattering can raise them.", "Branches are counted from the lowest at each wavevector.", "The phonons' mesh has 729 wavevectors, and a listed mode's share of the heat is that of all its equivalent wavevectors together. The modes nearest Γ also stand for the longer waves that the mesh misses, so their shares, and those of the lowest frequencies, depend on the mesh.", "Tunnelling between branches is in the conductivity, and is left out of the shares of the heat and of the medians.", "An element's sites are numbered in the order in which the structure lists them.", "Wavevectors q are in the reciprocal axes of the conventional cell.", "The remaining notes are on the crystal's structure and ground state.", "The gap in r²SCAN+rVV10 is typically 20 to 30% too narrow, by our tests."], "caution": "Some of these results are doubtful; see the notes after them.", "structure": {"cell": {"a": 6.811, "b": 7.371, "c": 8.497, "alpha": 74.47, "beta": 72.64, "gamma": 66.77}, "sites": [["K", "2i", 0.1004, 0.2023, 0.1176], ["K", "2i", 0.3563, 0.5368, 0.3146], ["Ge", "2i", 0.3594, 0.0596, 0.6872], ["Se", "2i", 0.1564, 0.3874, 0.716], ["Se", "2i", 0.2761, 0.9552, 0.4705], ["Se", "2i", 0.3708, 0.8132, 0.921]], "relaxed_in": "r²SCAN+rVV10", "starting_structure": "a calculated one from the Materials Project"}, "values": {"conductivity_W_per_m_K": 0.66, "conductivity_by_axis_W_per_m_K": {"a": 0.66, "b": 0.64, "c": 0.68}, "principal_conductivities_W_per_m_K": [0.5, 0.64, 0.83], "isotopically_pure_conductivity_W_per_m_K": 0.67, "conductivity_in_100_nm_grains_W_per_m_K": 0.57, "conductivity_by_axis_within_one_100_nm_grain_W_per_m_K": {"a": 0.58, "b": 0.55, "c": 0.59}, "frequency_below_which_heat_is_carried_in_100_nm_grains_cm-1": {"50%": 28, "90%": 110}, "percent_of_heat_by_the_lowest_three_branches_in_100_nm_grains": 68, "lattice_thermal_diffusivity_mm2_per_s": 0.51, "isochoric_heat_capacity_MJ_per_m3_K": 1.29, "heat_carriers": {"median_free_path_nm": 9.5, "median_speed_km_per_s": 1.4, "median_lifetime_ps": 5.5, "percent_of_heat_capacity_that_carries_half_the_heat": 1.1}, "frequency_below_which_heat_is_carried_cm-1": {"50%": 25, "90%": 97}, "percent_of_heat_by_frequency_cm-1": {"0 to 25": 50, "25 to 50": 30, "50 to 75": 7, "75 to 100": 4, "100 to 125": 3, "125 to 150": 2, "150 to 175": 0, "175 to 200": 0, "200 to 225": 0, "over 225": 5}, "percent_of_heat_by_branch": {"1": 31, "2": 24, "3": 18, "4": 3, "5": 3, "6": 2, "7 to 36": 18}, "modes_that_carry_the_most_heat": [{"branch": 1, "at": "q = (0, 1/9, 0)", "equivalent_wavevectors": 2, "frequency_cm-1": 7, "speed_km_per_s": 1.4, "lifetime_ps": 100, "percent_of_heat": 2.1}, {"branch": 1, "at": "q = (0, 0, 1/9)", "equivalent_wavevectors": 2, "frequency_cm-1": 6, "speed_km_per_s": 1.4, "lifetime_ps": 110, "percent_of_heat": 2.0}, {"branch": 3, "at": "q = (0, 1/9, 0)", "equivalent_wavevectors": 2, "frequency_cm-1": 17, "speed_km_per_s": 3.3, "lifetime_ps": 15, "percent_of_heat": 1.8}, {"branch": 2, "at": "q = (0, 0, 1/9)", "equivalent_wavevectors": 2, "frequency_cm-1": 8, "speed_km_per_s": 2.4, "lifetime_ps": 32, "percent_of_heat": 1.6}, {"branch": 1, "at": "q = (1/9, 0, 0)", "equivalent_wavevectors": 2, "frequency_cm-1": 8, "speed_km_per_s": 1.2, "lifetime_ps": 72, "percent_of_heat": 1.3}, {"branch": 3, "at": "q = (0, 0, 1/9)", "equivalent_wavevectors": 2, "frequency_cm-1": 14, "speed_km_per_s": 2.9, "lifetime_ps": 16, "percent_of_heat": 1.3}, {"branch": 2, "at": "q = (1/9, 0, 0)", "equivalent_wavevectors": 2, "frequency_cm-1": 11, "speed_km_per_s": 2.5, "lifetime_ps": 17, "percent_of_heat": 1.3}, {"branch": 1, "at": "q = (1/9, 1/9, 1/9)", "equivalent_wavevectors": 2, "frequency_cm-1": 10, "speed_km_per_s": 1.5, "lifetime_ps": 47, "percent_of_heat": 1.3}], "heat_capacity_weighted_anharmonic_linewidth_percent_of_frequency": 5.2, "cubic_forces_at_classical_thermal_displacements_percent_of_harmonic": 22, "four_phonon_percent_of_heat_carrying_phonons_scattering": 14, "tunnelling_percent_of_conductivity": 21}, "ground_state": {"method": "r²SCAN+rVV10", "program": "dft", "energy_above_hull_meV_per_atom": 0, "magnetic_order": "none"}, "notes_on_the_results": {"notes": ["The direction of the lowest principal value lies 37° from the normal to a and c.", "The conductivity would be 15% higher without four-phonon scattering, and unchanged in the relaxation-time approximation.", "Our own correction for the longest sound waves, which phono3py's mesh samples poorly, gives 9% of the conductivity.", "The grains' walls are taken to scatter every phonon. The conductivity in grains includes 0.14 W/(m K) of tunnelling, which was calculated again with the walls' scattering added to the modes' widths. The values by axis within one grain include tunnelling.", "Tunnelling isn't calculated again for the mean values without four-phonon scattering and with one isotope of each element, but is held at 0.14 W/(m K).", "By the fitted force constants, the lowest optical mode at Γ is 39 cm⁻¹, with 67% of its kinetic energy on Se (49% on Se3 and 12% on Se2) and 26% on K (25% on K1); and the lowest mode of the waves that double the cell, at q = (1/2, 0, 1/2), is 24 cm⁻¹, with 65% of its kinetic energy on Se (27% on Se2 and 23% on Se1), 21% on Ge and 14% on K. Under 40 cm⁻¹ the fit can be off by tens of cm⁻¹, and can hide a weak instability. A mode can be low because its atoms are heavy, so these shares needn't show which atom is held most loosely.", "At 300 K its phonons are strongly damped. Heat then also shifts their frequencies, which is left out, and can change the value by a third or more.", "A separate calculation of its harmonic spectrum, by frozen waves, found no imaginary mode at its own wavevectors."]}, "run_times": {"this_property": ["Drawing of randomly displaced supercells: 2 s on 4 vCPUs (Intel Xeon).", "r²SCAN+rVV10 single point, 146 runs: from 6 s (36 atoms, 6 k-points) to 43 s (60 atoms, 12 k-points) on 16 vCPUs, summing to 34 min.", "r²SCAN DFPT permittivity and Born charges with their ground state (12 atoms, 48 k-points, further k-points of its own for the field's response): 35 s on 16 vCPUs (Intel Xeon).", "phono3py and FourPhonon, phonon Boltzmann transport with three-phonon scattering and randomly sampled four-phonon processes, after a fit of force constants to given forces (12 atoms, 729 three-phonon q-points): 7.2 min on 16 vCPUs (Intel Xeon).", "Together these used 11 vCPU-hours."]}}